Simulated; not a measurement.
{"material": "NiAl(110) on Sn-ended Zr₂SnC(0001) (211 MAX structure)", "family": "metal films on conducting carbides and nitrides", "design": {"metal": "NiAl(110)", "substrate": "Zr2SnC(0001):Sn"}, "interface": "NiAl(110) on Sn-ended Zr₂SnC(0001) (211 MAX structure)", "metal_structure": "caesium chloride", "model": "A clean film on a clean face, at 0 K. It is strained to a common cell with at least six of its atoms to a layer, and never to a smaller one or a multiple of that, even where the two lattices match, so it usually meets the face at many different sites. The work of adhesion is the work to part them, or twice the metal's surface energy if that is less. The contact angle follows from it by the Young–Dupré equation.", "method": "r²SCAN+rVV10 with PAW at 450 eV, in the DFT code. The learned potential PET-MAD searched for the face's reconstruction and the film's placing, and DFT relaxed the lowest that it found, with the ceramic's lower half held and the film's outer layers rigid. There is no dipole correction. Each material's crystal and surface energy, and an insulator's band edges, were calculated once beforehand, and aren't among this design's timed runs.", "check_against_measurements": {"summary": "The work of adhesion was compared with published wetting, mostly read at second hand (Samsonov 1980, Xiao 1996, Nicholas 1998, Frage 2002, and others). Nearly all is of liquid drops, whose works were divided by 0.78, the median ratio of the liquids' measured tensions to the calculated surface energies. Only six pairs on these crystals were scored, too few for a verdict. Changes between Ag, Cu, Co and Ni on TiN were 0.89 J/m² off, against 1.68 for predicting none. The one change of substrate was 2.7 J/m² off, against a single doubtful angle for Co on ZrN, so the least change is supported only for a change of metal. On TiN and TiC, Ag, Cu, Co and Sn came out 0.5 to 1.2 J/m² too high. Pairs that reacted in the laboratory or were disputed were left out, though some are allowed here, such as Co on TiC. The angle was not scored, and the height is unchecked. Those six are all on the rock salt structure. Two that were found later, Cu on Mo₂C and Ag on Ti₂SnC, were missed by 0.1 and 0.2 J/m². The second was calculated to wet fully, so its value is just twice silver's surface energy. The other structures are unchecked, as are films of Sb, Bi and compounds.", "properties": {"work of adhesion": {"bar": "missed, with an error in a change of 1.30 J/m² where at most 0.45 was allowed, on 4 independent changes where 8 were needed", "least_change_taken_as_resolved": "1.5 J/m²"}}}, "warnings": ["This face's ending names its highest atoms, or an ionic crystal's highest cation, which needn't make up its whole outer plane.", "The film is perfectly ordered, and none of its elements is let gather at a face. Its contact angle is only formal."], "work_of_adhesion_J_per_m2": 2.28, "work_to_part_J_per_m2": 2.28, "work_to_part_before_sides_relax_J_per_m2": 2.51, "work_to_part_by_PET_MAD_J_per_m2": 1.9, "given_back_as_sides_relax_J_per_m2": {"film": 0.15, "ceramic": 0.08}, "contact_angle_degrees": 82, "metal_surface_energy_J_per_m2": 2.0, "ceramic_surface_energy_mean_of_both_faces_J_per_m2": 2.14, "first_layer_above_highest_ceramic_atom_angstrom": 2.4, "first_layer_to_nearest_ceramic_atom": {"Al–Sn": {"least_angstrom": 2.88, "mean_angstrom": 2.93, "film_atoms": 6, "film_atoms_near_the_least": 6, "near_means_within_angstrom": 0.35}, "Al–Zr": {"least_angstrom": 4.86, "mean_angstrom": 4.95, "film_atoms": 6, "film_atoms_near_the_least": 6, "near_means_within_angstrom": 0.35}, "Al–C": {"least_angstrom": 6.13, "mean_angstrom": 6.19, "film_atoms": 6, "film_atoms_near_the_least": 6, "near_means_within_angstrom": 0.35}, "Ni–Sn": {"least_angstrom": 2.49, "mean_angstrom": 2.6, "film_atoms": 6, "film_atoms_near_the_least": 6, "near_means_within_angstrom": 0.35}, "Ni–Zr": {"least_angstrom": 4.8, "mean_angstrom": 5.09, "film_atoms": 6, "film_atoms_near_the_least": 3, "near_means_within_angstrom": 0.35}, "Ni–C": {"least_angstrom": 5.97, "mean_angstrom": 6.26, "film_atoms": 6, "film_atoms_near_the_least": 3, "near_means_within_angstrom": 0.35}}, "in_the_top_angstrom_of_a_cell_of_the_bare_face": "1 Sn", "area_angstrom2": 68.7, "film_principal_strains": [0.0201, -0.0283], "angle_as_laid_between_film_shortest_in_plane_bond_and_face_shortest_repeat_degrees": 23.4, "k_mesh": [5, 2, 1], "crystals": ["Zr₂SnC is indexed in P63/mmc, with a = 3.366 Å, c = 14.620 Å, as DFT relaxed it. It started from the Materials Project's entry mp-4613, which PET-MAD relaxed first.", "NiAl is indexed in Pm-3m, with a = 2.857 Å, as DFT relaxed it. It started from the Crystallography Open Database's entry 9008802, which PET-MAD relaxed first."], "structure_relaxed_by_PET_MAD": {"cell_angstrom": [[5.048, -2.915, 0.0], [3.366, 11.658, 0.0], [0.0, 0.0, 31.699]], "elements": ["Sn", "Sn", "Sn", "Sn", "Sn", "Sn", "Sn", "Zr", "Zr", "Zr", "Zr", "Zr", "Zr", "Zr", "C", "C", "C", "C", "C", "C", "C", "Zr", "Zr", "Zr", "Zr", "Zr", "Zr", "Zr", "Sn", "Sn", "Sn", "Sn", "Sn", "Sn", "Sn", "Zr", "Zr", "Zr", "Zr", "Zr", "Zr", "Zr", "C", "C", "C", "C", "C", "C", "C", "Zr", "Zr", "Zr", "Zr", "Zr", "Zr", "Zr", "Al", "Al", "Al", "Al", "Al", "Al", "Ni", "Ni", "Ni", "Ni", "Ni", "Ni", "Al", "Al", "Al", "Al", "Al", "Al", "Ni", "Ni", "Ni", "Ni", "Ni", "Ni", "Al", "Al", "Al", "Al", "Al", "Al", "Ni", "Ni", "Ni", "Ni", "Ni", "Ni", "Al", "Al", "Al", "Al", "Al", "Al", "Ni", "Ni", "Ni", "Ni", "Ni", "Ni"], "positions_angstrom": [[6.777, 4.066, 17.731], [5.066, 1.094, 17.77], [3.235, 3.762, 17.729], [6.7, 9.73, 17.779], [1.598, 0.906, 17.702], [4.95, 6.721, 17.768], [3.386, 9.828, 17.704], [3.379, 7.788, 15.313], [1.688, 4.869, 15.334], [5.04, 4.844, 15.335], [5.044, -0.968, 15.326], [3.358, 1.92, 15.314], [6.724, 7.771, 15.327], [1.689, -0.977, 15.279], [5.052, 8.738, 14.06], [3.365, 5.83, 14.084], [6.724, 5.828, 14.083], [1.678, 2.918, 14.083], [5.045, 2.91, 14.083], [8.406, 8.746, 14.071], [3.37, -0.004, 14.06], [6.727, 3.888, 12.829], [5.05, 0.975, 12.822], [3.362, 3.888, 12.829], [3.367, -1.945, 12.811], [1.677, 0.977, 12.817], [5.046, 6.796, 12.822], [3.358, 9.717, 12.817], [3.366, 7.772, 10.399], [1.683, 4.858, 10.399], [5.048, 4.858, 10.399], [5.048, -0.972, 10.399], [3.366, 1.943, 10.399], [6.731, 7.772, 10.399], [1.683, -0.972, 10.399], [6.73, 3.89, 7.977], [5.047, 0.976, 7.977], [3.364, 3.89, 7.977], [3.364, -1.939, 7.977], [1.681, 0.976, 7.977], [5.047, 6.805, 7.977], [3.364, 9.72, 7.977], [5.047, 8.748, 6.723], [3.364, 5.834, 6.723], [6.73, 5.834, 6.723], [1.681, 2.919, 6.723], [5.047, 2.919, 6.723], [5.047, -2.91, 6.723], [3.364, 0.004, 6.723], [3.364, 7.777, 5.5], [1.681, 4.862, 5.5], [5.047, 4.862, 5.5], [5.047, -0.967, 5.5], [3.364, 1.947, 5.5], [6.729, 7.777, 5.5], [1.681, -0.967, 5.5], [5.527, -0.918, 20.137], [7.504, 2.475, 20.151], [9.483, 5.859, 20.152], [8.088, -2.388, 20.151], [4.981, 3.932, 20.151], [6.93, 7.342, 20.138], [3.299, -1.898, 20.266], [5.242, 1.463, 20.251], [7.198, 4.855, 20.2], [5.842, -3.366, 20.02], [7.814, 0.094, 20.197], [9.773, 3.482, 20.25], [4.594, -2.648, 22.156], [6.534, 0.765, 22.182], [8.478, 4.176, 22.183], [7.058, -4.07, 22.162], [9.039, -0.681, 22.183], [5.973, 5.623, 22.182], [4.275, -0.221, 22.173], [6.23, 3.174, 22.173], [8.197, 6.584, 22.146], [6.813, -1.642, 22.146], [8.783, 1.767, 22.173], [10.746, 5.158, 22.174], [5.545, -0.93, 24.179], [7.508, 2.47, 24.179], [9.471, 5.871, 24.179], [8.069, -2.388, 24.179], [4.984, 3.928, 24.179], [6.947, 7.328, 24.179], [3.301, -1.902, 24.179], [5.264, 1.499, 24.179], [7.227, 4.899, 24.179], [5.825, -3.359, 24.179], [7.788, 0.041, 24.179], [9.752, 3.442, 24.179], [4.563, -2.63, 26.199], [6.526, 0.77, 26.199], [8.489, 4.17, 26.199], [7.087, -4.088, 26.199], [9.05, -0.687, 26.199], [5.965, 5.628, 26.199], [4.283, -0.202, 26.199], [6.246, 3.199, 26.199], [8.209, 6.599, 26.199], [6.807, -1.659, 26.199], [8.77, 1.742, 26.199], [10.733, 5.142, 26.199]]}, "structure_relaxed_by_DFT": {"cell_angstrom": [[5.048, -2.915, 0.0], [3.366, 11.658, 0.0], [0.0, 0.0, 31.699]], "elements": ["Sn", "Sn", "Sn", "Sn", "Sn", "Sn", "Sn", "Zr", "Zr", "Zr", "Zr", "Zr", "Zr", "Zr", "C", "C", "C", "C", "C", "C", "C", "Zr", "Zr", "Zr", "Zr", "Zr", "Zr", "Zr", "Sn", "Sn", "Sn", "Sn", "Sn", "Sn", "Sn", "Zr", "Zr", "Zr", "Zr", "Zr", "Zr", "Zr", "C", "C", "C", "C", "C", "C", "C", "Zr", "Zr", "Zr", "Zr", "Zr", "Zr", "Zr", "Al", "Al", "Al", "Al", "Al", "Al", "Ni", "Ni", "Ni", "Ni", "Ni", "Ni", "Al", "Al", "Al", "Al", "Al", "Al", "Ni", "Ni", "Ni", "Ni", "Ni", "Ni", "Al", "Al", "Al", "Al", "Al", "Al", "Ni", "Ni", "Ni", "Ni", "Ni", "Ni", "Al", "Al", "Al", "Al", "Al", "Al", "Ni", "Ni", "Ni", "Ni", "Ni", "Ni"], "positions_angstrom": [[6.767, 4.042, 17.712], [5.056, 1.093, 17.753], [3.253, 3.791, 17.712], [6.702, 9.734, 17.766], [1.627, 0.924, 17.69], [4.947, 6.738, 17.754], [3.389, 9.8, 17.689], [3.366, 7.796, 15.299], [1.679, 4.88, 15.314], [5.031, 4.854, 15.315], [5.044, -0.96, 15.312], [3.349, 1.936, 15.299], [6.721, 7.775, 15.312], [1.679, -0.965, 15.276], [5.045, 8.75, 14.058], [3.357, 5.841, 14.071], [6.718, 5.838, 14.07], [1.671, 2.927, 14.071], [5.037, 2.922, 14.07], [8.402, 8.754, 14.062], [3.362, 0.005, 14.057], [6.721, 3.895, 12.809], [5.042, 0.982, 12.809], [3.356, 3.896, 12.81], [3.362, -1.937, 12.806], [1.674, 0.983, 12.801], [5.04, 6.806, 12.81], [3.355, 9.723, 12.801], [3.366, 7.772, 10.399], [1.683, 4.858, 10.399], [5.048, 4.858, 10.399], [5.048, -0.972, 10.399], [3.366, 1.943, 10.399], [6.731, 7.772, 10.399], [1.683, -0.972, 10.399], [6.73, 3.89, 7.977], [5.047, 0.976, 7.977], [3.364, 3.89, 7.977], [3.364, -1.939, 7.977], [1.681, 0.976, 7.977], [5.047, 6.805, 7.977], [3.364, 9.72, 7.977], [5.047, 8.748, 6.723], [3.364, 5.834, 6.723], [6.73, 5.834, 6.723], [1.681, 2.919, 6.723], [5.047, 2.919, 6.723], [5.047, -2.91, 6.723], [3.364, 0.004, 6.723], [3.364, 7.777, 5.5], [1.681, 4.862, 5.5], [5.047, 4.862, 5.5], [5.047, -0.967, 5.5], [3.364, 1.947, 5.5], [6.729, 7.777, 5.5], [1.681, -0.967, 5.5], [5.543, -0.927, 20.146], [7.518, 2.472, 20.152], [9.492, 5.86, 20.162], [8.089, -2.4, 20.162], [4.987, 3.919, 20.152], [6.944, 7.328, 20.146], [3.317, -1.91, 20.259], [5.254, 1.461, 20.246], [7.197, 4.859, 20.181], [5.825, -3.358, 19.959], [7.809, 0.088, 20.181], [9.781, 3.471, 20.247], [4.614, -2.66, 22.136], [6.545, 0.761, 22.168], [8.484, 4.176, 22.166], [7.053, -4.067, 22.134], [9.044, -0.684, 22.166], [5.983, 5.617, 22.17], [4.28, -0.229, 22.164], [6.234, 3.162, 22.165], [8.2, 6.57, 22.164], [6.828, -1.635, 22.164], [8.796, 1.772, 22.166], [10.755, 5.158, 22.164], [5.551, -0.934, 24.165], [7.514, 2.466, 24.165], [9.478, 5.867, 24.165], [8.075, -2.391, 24.165], [4.99, 3.924, 24.165], [6.953, 7.324, 24.165], [3.307, -1.906, 24.165], [5.271, 1.495, 24.165], [7.234, 4.895, 24.165], [5.832, -3.363, 24.165], [7.795, 0.038, 24.165], [9.758, 3.438, 24.165], [4.57, -2.634, 26.185], [6.533, 0.766, 26.185], [8.496, 4.167, 26.185], [7.094, -4.092, 26.185], [9.057, -0.691, 26.185], [5.972, 5.624, 26.185], [4.289, -0.205, 26.185], [6.252, 3.195, 26.185], [8.216, 6.596, 26.185], [6.813, -1.663, 26.185], [8.776, 1.738, 26.185], [10.74, 5.138, 26.185]]}, "run_times": ["search of a film's placings with PET-MAD (104 atoms): 83 s on 16 vCPUs (AMD EPYC).", "r²SCAN+rVV10 relaxation of a slab, 5 runs (48 to 104 atoms): 34 to 174 s each on 16 vCPUs (AMD EPYC)."]}